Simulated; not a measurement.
{"material": "amorphous Hf₅₄Sc₄₆ oxynitride with 50% N", "nominal_atomic_percent": {"Hf": 22.35, "N": 29.3, "O": 29.3, "Sc": 19.04}, "how_its_cells_were_made": "The learned potential PET-MAD-S 1.6 cooled 6 melts of about 99 atoms (starting temperature 4200 to 4500 K) at 93 to 860 K/ps, with its pressure corrected to DFT's, to 45% of their starting temperature, and then to 300 K in a few ps. VASP, in r²SCAN+rVV10 without spin, then relaxed each glass's atoms and volume at 0 K. Springs kept the hot anions from pairing. So fast a quench leaves more disorder than a real glass has, and the composition may really crystallise or unmix.", "cell": "Number 1 of 6. One cell's values scatter about the glass's.", "atoms_in_the_cell": {"Hf": 22, "N": 29, "O": 29, "Sc": 19}, "structure": {"method": "A learned potential's quench, last relaxed in r²SCAN+rVV10 by our DFT code.", "cubic_cell_side_angstrom": 10.902, "positions_angstrom": {"Hf": [[2.83, 10.65, 5.21], [5.77, 7.43, 0.48], [1.35, 2.88, 0.35], [8.06, 6.92, 2.69], [3.96, 2.89, 8.52], [3.61, 4.88, 0.74], [5.19, 0.21, 7.42], [7.19, 5.81, 6.03], [9.61, 0.76, 10.17], [9.18, 8.31, 5.61], [5.42, 10.27, 2.42], [5.23, 7.88, 5.0], [5.82, 2.59, 0.26], [9.37, 3.97, 1.15], [2.88, 8.45, 10.77], [8.94, 6.09, 9.17], [4.29, 8.21, 7.91], [6.11, 10.6, 10.25], [10.21, 5.43, 6.31], [1.81, 2.75, 5.92], [3.26, 2.26, 3.02], [6.53, 4.17, 2.89]], "N": [[9.69, 0.17, 1.3], [10.37, 2.73, 10.48], [3.07, 3.64, 4.57], [5.9, 9.47, 8.49], [10.76, 3.17, 2.4], [6.33, 0.74, 1.15], [0.27, 3.98, 5.27], [4.84, 3.31, 1.89], [8.57, 4.94, 2.94], [4.34, 0.57, 3.69], [3.5, 6.77, 4.81], [5.49, 6.7, 6.92], [8.08, 10.29, 9.98], [9.43, 9.66, 7.12], [1.39, 9.9, 6.69], [3.42, 1.27, 6.97], [4.73, 4.13, 10.05], [10.69, 5.17, 8.26], [7.32, 2.47, 3.64], [1.58, 1.22, 4.5], [8.64, 6.87, 7.17], [10.86, 7.15, 5.26], [8.49, 4.13, 6.15], [4.49, 9.45, 6.1], [7.44, 7.42, 4.65], [5.41, 1.4, 9.25], [1.79, 4.86, 10.65], [9.8, 7.69, 1.91], [3.77, 6.86, 1.07]], "O": [[0.26, 10.6, 9.46], [0.5, 1.7, 7.3], [4.92, 8.42, 3.08], [4.78, 9.37, 0.48], [7.2, 8.58, 1.44], [6.94, 10.56, 3.7], [2.35, 2.1, 9.6], [4.46, 7.13, 9.61], [6.61, 1.22, 6.54], [2.46, 7.19, 7.54], [10.13, 9.64, 4.36], [7.06, 6.92, 9.86], [1.3, 7.49, 9.89], [8.77, 1.92, 8.51], [6.42, 6.03, 1.74], [5.85, 4.97, 4.61], [1.98, 1.36, 1.64], [7.51, 3.36, 0.84], [9.55, 8.06, 9.62], [1.69, 8.64, 1.44], [5.43, 3.92, 7.32], [7.59, 4.59, 8.8], [3.07, 9.64, 9.07], [9.77, 5.6, 0.11], [1.25, 6.41, 2.68], [2.69, 4.18, 7.43], [2.36, 3.86, 1.99], [2.13, 9.06, 4.08], [9.66, 1.27, 4.21]], "Sc": [[1.87, 7.84, 5.77], [6.11, 1.27, 4.63], [5.77, 5.51, 8.81], [1.21, 4.57, 3.5], [10.58, 0.14, 5.87], [9.26, 3.27, 4.29], [8.15, 0.83, 2.61], [3.04, 7.53, 2.89], [7.96, 8.91, 8.44], [0.24, 1.11, 2.76], [10.38, 3.06, 8.41], [9.0, 9.11, 0.61], [0.18, 8.93, 8.38], [1.75, 5.67, 8.76], [1.93, 0.4, 8.33], [0.52, 6.67, 0.74], [7.36, 2.94, 7.51], [4.1, 4.99, 5.77], [0.28, 8.37, 3.22]]}}, "density": {"method": "The volume that VASP's r²SCAN+rVV10 gave after the learned potential's quench.", "known_error": "It was 4% from the measured density (root mean square) in 45 oxide glasses and dense films.", "g_per_cm3": 7.24}, "thermal_conductivity": {"method": "Calculated by the harmonic theory of Allen and Feldman, in r²SCAN+rVV10 without spin, by our plane-wave PAW DFT code. That relaxed the cell's atoms again at its volume, to 0.003 eV/Å, and found its force constants by perturbation theory, at 500 eV and Γ. They were interpolated to 4×4×4 wavevectors, with the long-ranged forces of the Born charges. A mode's diffusivity sums its couplings to the others by the heat flux, and we gave that sum's delta function a Gaussian's standard deviation of 1.2 meV, which is four spacings of the lower half of the modes. The modes have Bose–Einstein statistics, and the structure is frozen at every temperature. Anharmonicity, the long free paths of sound waves, any electrons' heat and a film's interfaces are left out.", "known_error": "It usually reads low, and it failed its check on films. For about 55 bulk oxide glasses at room temperature, it gave a median 0.8 of the measured value, and 0.65 to 1.1 for eight in ten. About a quarter of those were measured as diffusivities, which we multiplied by our own heat capacities. For 19 oxide and nitride films the median was 0.8 too, but that range was 0.5 to 1.6, and it predicted the changes between one laboratory's films no better than assuming none. In–Zn and In–Ga–Zn oxides read 0.45 to 0.75, and no oxide of Hf or Zr could be checked. Other temperatures are nearly unchecked, and the cold values can be much lower still, as Si₃N₄'s was at 100 K.", "at_300_k_w_per_m_k": 0.797, "along_x_y_and_z_at_300_k_w_per_m_k": [0.788, 0.78, 0.822], "by_temperature_w_per_m_k": {"100 K": 0.379, "150 K": 0.532, "200 K": 0.649, "250 K": 0.735, "300 K": 0.797, "400 K": 0.874, "500 K": 0.916, "600 K": 0.942}}, "dielectric_response": {"method": "Perturbation theory in r²SCAN+rVV10 by our DFT code, on a shifted 2×2×2 mesh, with the ions' part from the harmonic modes at Γ. One soft mode can dominate that part in a cell.", "known_error": "These weren't themselves checked against measurements. In 356 oxide cells both constants were a median 2% above those of a method in VASP, whose static constant erred by about 25% against measured oxides. That one was 1.6 to 1.8 times too high for five of nine films with much La or Zr, and only 0.4 to 0.6 of the four highest measured constants, those of Nb₂O₅, SrTa₂O₆, LaLuO₃ and a bismuth borate.", "electronic_dielectric_constant": 5.82, "static_dielectric_constant": 24.3, "mean_born_charges_e": {"Hf": 4.71, "N": -3.34, "O": -2.69, "Sc": 3.74}}, "notes_on_the_results": {"remarks": ["2 of the 6 melts showed Bragg peaks at first, and ended amorphous only when cooled again, faster."]}, "run_times": ["r²SCAN+rVV10 relaxation, perturbation theory with a field and Allen–Feldman sums in our DFT code (99 atoms): 780 s on 16 vCPUs (AMD EPYC)."]}